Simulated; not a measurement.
{"formula": "PbMgNpO6", "space_group": "P-31c", "property": "effective masses", "method": {"name": "r²SCAN without spin–orbit coupling or phonons, as the bare bands' conductivity masses, averaged over each edge's carriers at 300 K", "program": "The DFT code and BoltzTraP2 26.3.1"}, "notes": ["A carrier's mass is the harmonic mean over directions.", "The distance to the next band is the least at one k-point, among the states within 0.1 eV of the edge.", "The moments are held in their order, which a real crystal may have lost at 300 K. Another order, even of nearly the same energy, can halve or double a heavy mass.", "Values are capped at 50 mₑ. A heavier mass is only rough, and the interpolation's noise can make it far too light.", "In reality an actinide's 5f bands are much changed by spin–orbit coupling and by correlation, which are left out, so the figures for any edge that is made of them are only a rough guide.", "Coordinates of k are in the reciprocal axes of the conventional cell.", "The remaining notes are on the crystal's structure and ground state.", "A partly filled 5f shell has several states in r²SCAN, and a calculation can end in one that is up to 0.1 eV per atom above the lowest, with another gap and another ranking of the magnetic orders.", "The ground state's moments on neptunium are the spins alone, without the orbital moments that spin–orbit coupling brings. The real moments on neptunium, and their order, may be quite different, or they may vanish.", "r²SCAN puts the filled 5f levels of neptunium too high and the empty ones too low, so the real gap may be much wider than r²SCAN's, as it was by 1.5 to 2 eV in our tests of three dioxides.", "r²SCAN can choose the wrong magnetic order, or give one to a crystal that really has none."], "caution": "Some of these results are doubtful; see the notes after them.", "structure": {"cell": {"a": 5.343, "c": 9.314}, "sites": [["Pb", "2b", 0, 0, 0], ["Mg", "2c", "1/3", "2/3", 0.25], ["Np", "2d", "2/3", "1/3", 0.25], ["O", "12i", 0.0043, 0.3435, 0.6324]], "relaxed_in": "r²SCAN", "starting_structure": "a calculated one from the Alexandria database"}, "values": {"electron_mass_mₑ": 2.7, "electron_masses_by_direction_mₑ": {"in the ab plane": 3.5, "along c": 1.8}, "electron_density_of_states_mass_mₑ": 2.9, "effective_density_of_conduction_states_at_300_K_per_cm3": 1.2e+20, "conduction_bottom_at": "Γ", "distance_to_the_next_conduction_band_of_its_spin_eV": 0.31, "hole_mass_mₑ": "over 50", "hole_masses_by_direction_mₑ": {"in the ab plane": "over 50", "along c": "over 50"}, "hole_density_of_states_mass_mₑ": 28, "effective_density_of_valence_states_at_300_K_per_cm3": 3.8e+21, "valence_top_at": "near k = (0.32, 0.32, 0)", "distance_to_the_next_valence_band_of_its_spin_eV": 0.6}, "ground_state": {"method": "r²SCAN", "program": "dft", "energy_above_hull_meV_per_atom": 66, "magnetic_order": "antiferromagnetic", "kind_of_order_is_decided_in_this_method": false}, "notes_on_the_results": {"notes": ["Holes, whose edge lies at a point near k = (0.32, 0.32, 0): 64 mₑ in the ab plane and 660 along c, with a harmonic mean of 92. Their density-of-states mass, with all bands and valleys, is 28.3 mₑ. At the edge's own wavevector, the next band of its spin lies 0.69 eV lower. Among the states within 0.1 eV of the edge, that vertical distance falls to about 0.60 eV.", "HSE06 puts the valence top at M, so the holes' masses may differ from these.", "The gap of these bands, 1.04 eV, is well under HSE06's, 2.62, so their edges may be other states than the real ones, or have other shapes.", "The remaining notes are on the crystal's structure and ground state.", "The magnetic order is undecided, since the lowest states are too close to rank with confidence."], "on_the_method": {"known_error": "We have no test on magnets or on bands as narrow as its holes', whose masses depend strongly on the functional, and whose real carriers often hop as small polarons."}}, "run_times": {"this_property": ["r²SCAN single point with band energies, 6 runs (18 atoms, 196 k-points, spin-polarised): from 51 s (bands at 1 k-point) to 3.2 min (bands at 320 k-points) on 16 vCPUs (Intel Xeon), summing to 9.3 min.", "BoltzTraP2, band interpolation and Boltzmann transport (18 atoms, 6 bands, 200 irreducible k-points): 7 s on 4 vCPUs (Intel Xeon).", "Together these used 2.5 vCPU-hours."]}}